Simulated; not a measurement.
{"formula": "C5H3AgN6", "space_group": "P2_1/c", "property": "band gap", "method": {"name": "HSE06, without phonons or spin–orbit coupling, but for the values that name the coupling", "program": "dft", "known_error": "In our tests on 80 compounds of Cu or Ag, HSE06 missed the measured gap by 0.35 eV on average, and was usually too narrow."}, "notes": ["HSE06's band edges were sought on its k-mesh, at points where the ground state's bands lie at or near their edges, and where its own levels pointed to a narrower gap. So a place that symmetry doesn't fix is usually taken from those bands, and is only rough.", "Coordinates of k are in the reciprocal axes of the conventional cell."], "values": {"band_gap_eV": 2.56, "gap_type": "indirect", "valence_top_at": "Γ", "conduction_bottom_at": "zone-boundary point k = (0.5, 0, 0)", "least_direct_gap_eV": 3.03, "least_direct_gap_at": "near k = (0.31, 0.06, 0)", "band_gap_with_spin_orbit_eV": 2.55}, "structure": {"cell": {"a": 3.396, "b": 12.534, "c": 14.374, "beta": 90.5}, "sites": [["Ag", "4e", 0.2311, 0.2, 0.2829], ["C", "4e", 0.0883, 0.671, 0.534], ["C", "4e", 0.085, 0.6494, 0.4392], ["C", "4e", 0.1269, 0.1595, 0.4957], ["C", "4e", 0.1374, 0.1821, 0.5907], ["C", "4e", 0.2753, 0.1028, 0.6569], ["N", "4e", 0.0276, 0.2222, 0.1234], ["N", "4e", 0.016, 0.2327, 0.4338], ["N", "4e", 0.3544, 0.1237, 0.7466], ["N", "4e", 0.3507, 0.0012, 0.6362], ["N", "4e", 0.4795, 0.0324, 0.783], ["N", "4e", 0.4754, 0.5406, 0.2163], ["H", "4e", 0.1792, 0.6119, 0.5851], ["H", "4e", 0.1783, 0.5726, 0.4119], ["H", "4e", 0.2163, 0.0822, 0.4697]], "relaxed_in": "r²SCAN+rVV10", "starting_structure": "a measured one from the Crystallography Open Database"}, "ground_state": {"method": "r²SCAN+rVV10", "program": "dft", "energy_above_hull_meV_per_atom": 315, "band_gap_eV": 1.42, "magnetic_order": "none"}, "notes_on_the_results": {"notes": ["The gap with spin–orbit coupling is HSE06's, less the 0.01 eV that the coupling takes from the gap in r²SCAN on this structure."]}, "run_times": {"this_property": ["HSE06 single point with band energies (60 atoms, 20 k-points, bands at 5 k-points): 99 s on 32 vCPUs (Intel Xeon).", "r²SCAN single point, 2 runs (60 atoms): 21 s (20 k-points) and 35 s (64 k-points) on 16 vCPUs (Intel Xeon).", "r²SCAN single point with band energies, 2 runs (60 atoms, 20 k-points): 19 s (bands at 20 k-points) and 48 s (bands at 74 k-points) on 16 vCPUs (Intel Xeon).", "r²SCAN+SOC single point with band energies (60 atoms, 20 k-points, with a search for the band edges over many further k-points): 32 s on 16 vCPUs (Intel Xeon).", "Together these used 94 vCPU-minutes.", "Of these, the runs added for a study of the band edges with spin–orbit coupling (methods run: r²SCAN, r²SCAN+SOC) used 41 vCPU-minutes.", "A calculation may also rest on runs that weren't added for it."]}}